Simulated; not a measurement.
{"formula": "Ti2Mo2C3", "space_group": "C2/m", "property": "plasma frequency and Fermi velocity", "method": {"name": "r²SCAN", "program": "The DFT code and BoltzTraP2 26.3.1", "known_error": "In our tests on 28 metals, its plasma frequencies missed the measured ones by 13% in the median and were mostly too high, most of all in the magnets Fe and FeSn, at 1.7 and 2.6 times the measured."}, "notes": ["BoltzTraP2 interpolated the bands from 787 irreducible k-points. The sums over the Fermi surface are at 300 K, without spin–orbit coupling. The plasma frequency is Drude's, unscreened. All electrons are taken to have one mean free path λ, which isn't calculated. Correlations that make electrons heavier are left out."], "values": {"plasma_frequency_eV": 4.0, "rms_fermi_velocity_1e5_m_per_s": 4.46, "resistivity_times_mean_free_path_1e-16_ohm_m2": 14.6, "lowest_plasma_frequency_eV": 3.09, "highest_plasma_frequency_eV": 4.45, "resistivity_times_mean_free_path_along_best_axis_1e-16_ohm_m2": 12.0, "resistivity_times_mean_free_path_along_worst_axis_1e-16_ohm_m2": 22.7}, "structure": {"cell": {"a": 10.071, "b": 3.045, "c": 5.271, "beta": 101.48}, "sites": [["Ti", "4i", 0.3749, 0, 0.1232], ["Mo", "4i", 0.1329, 0, 0.363], ["C", "2a", 0, 0, 0], ["C", "4i", 0.2501, 0, 0.7542]], "relaxed_in": "r²SCAN", "starting_structure": "a calculated one, made by putting other elements into a structure from the Materials Project or the Crystallography Open Database and relaxing it with the learned potential PET-OMat"}, "ground_state": {"method": "r²SCAN", "program": "dft", "energy_above_hull_meV_per_atom": 35, "magnetic_order": "none"}, "notes_on_the_results": {"notes": ["The plasma frequency is 4.45 eV along b, 4.31 at 26° from [101] and 3.09 at 9° from [10−1], with a root mean square of 4.00. On their own k-mesh, these sums have 0.35 states per eV and atom at the Fermi level.", "The resistivity times λ is 12.0 × 10⁻¹⁶ Ω m² at 26° from [101], 12.7 along b and 22.7 at 9° from [10−1], with a harmonic mean of 14.6."]}, "run_times": {"this_property": ["r²SCAN single point with band energies, 3 runs (7 atoms, 648 k-points): from 8 s (bands at 262 k-points) to 8 s (bands at 320 k-points) on 16 vCPUs (AMD EPYC), summing to 24 s.", "BoltzTraP2, band interpolation and Boltzmann transport, 2 runs (7 atoms, 4 bands): 5 s (262 irreducible k-points) and 7 s (787 irreducible k-points) on 4 vCPUs (Intel Xeon).", "Together these used 7.2 vCPU-minutes."]}}